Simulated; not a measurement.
{"formula": "ZrZn16", "space_group": "Cmcm", "property": "Bader charges", "method": {"name": "r²SCAN, with Bader's analysis of the density", "program": "our DFT code", "known_error": "In our tests on over 100 crystals, our DFT code's and VASP's mean charges of an element differed by 0.01 e in the median, and by about 0.3 e at most, in perchlorates, where our DFT code's match a calculation with all the electrons."}, "notes": ["Sites are numbered by element in the order of the structure's list, and are given only where an element's atoms differ by 0.05 e or more.", "A Bader charge is not an oxidation state: in a salt it's usually smaller, and in an alloy it also counts how the atoms share the space.", "Our own script averages the atoms' charges, and gives any maximum of the density on a bond between two like atoms of a non-metal or metalloid to those atoms.", "Electrons between the atoms, as in an electride, count as an atom's unless the density has a maximum there."], "structure": {"cell": {"a": 7.622, "b": 11.396, "c": 11.681}, "sites": [["Zr", "4c", 0, 0.0468, 0.25], ["Zn", "4a", 0, 0, 0], ["Zn", "4c", 0, 0.2924, 0.25], ["Zn", "8f", 0, 0.1778, 0.6385], ["Zn", "8f", 0, 0.3788, 0.5314], ["Zn", "8g", 0.163, 0.646, 0.25], ["Zn", "16h", 0.1692, 0.1864, 0.0686], ["Zn", "16h", 0.1982, 0.4475, 0.1343]], "relaxed_in": "r²SCAN", "starting_structure": "a calculated one from the Materials Project"}, "values": {"mean_charges_e": {"Zr": 1.34, "Zn": -0.08}, "charges_of_unlike_sites_e": {"Zn1": -0.17, "Zn2": -0.08, "Zn3": -0.08, "Zn4": -0.06, "Zn5": -0.14, "Zn6": -0.1, "Zn7": -0.03}, "mean_basin_volumes_Å3": {"Zr": 14.5, "Zn": 14.9}}, "ground_state": {"method": "r²SCAN", "program": "our DFT code", "energy_above_hull_meV_per_atom": 22, "magnetic_order": "none"}, "run_times": {"this_property": ["Our DFT code, r²SCAN single point with Bader charges (34 atoms, 180 k-points): 1.9 min on 16 vCPUs (Intel Xeon)."]}}